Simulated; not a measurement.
{"formula": "Mg14GaBi", "space_group": "Amm2", "property": "relaxed structure and formation energy", "method": {"name": "r²SCAN", "program": "dft", "known_error": "On alloys and other crystals with few anions or none in our tests, it missed measured formation enthalpies by 0.05 eV per atom and volumes by 1.5% on average. Its competing phases and elements may have used any of our builds. Put on one zero, their energies agreed within 0.13 meV per atom in nine of ten, but about one magnetic run in fifty ended in another state."}, "notes": ["A learned potential took the relaxation's first steps, and DFT finished it. No distortion of lower symmetry was looked for, except any that an order of spins or orbitals brings, so the crystal may be unstable against one.", "The values with spin–orbit coupling rest on a further run, with no atom moved. All the others leave it out.", "The hull is built from a list of measured and predicted phases of these elements, in the same method. Most of those were relaxed by a learned potential and then loosely by DFT, which in a few left the potential's cell as it was.", "Without spin–orbit coupling, which lowers free atoms of Tl, Pb, Bi and Po, the cohesive energy is too high.", "The states at the Fermi level are averaged over about 0.1 eV.", "A label such as Mg1 counts that element's sites, in the structure's order.", "The formation energy is relative to hcp Mg, α-Ga and rhombohedral Bi.", "The relaxed crystal is itself among the listed phases, one from the Materials Project."], "structure": {"cell": {"a": 10.288, "b": 6.432, "c": 10.945}, "sites": [["Mg", "2a", 0, 0, 0], ["Mg", "2a", 0, 0, 0.4989], ["Mg", "4c", 0.2449, 0, 0.6703], ["Mg", "4c", 0.2532, 0, 0.1678], ["Mg", "4d", 0, 0.2486, 0.2506], ["Mg", "4e", 0.5, 0.2489, 0.7507], ["Mg", "8f", 0.252, 0.2439, 0.9183], ["Ga", "2b", 0.5, 0, 0.0049], ["Bi", "2b", 0.5, 0, 0.503]], "relaxed_in": "r²SCAN", "before_relaxation": {"source": "a calculated one from the Alexandria database", "space_group": "Amm2", "cell": {"a": 10.311, "b": 6.441, "c": 11.099}, "sites": [["Mg", "2a", 0, 0, 0], ["Mg", "2a", 0, 0, 0.499], ["Mg", "4c", 0.2465, 0, 0.6687], ["Mg", "4c", 0.2552, 0, 0.1654], ["Mg", "4d", 0, 0.2485, 0.2502], ["Mg", "4e", 0.5, 0.2489, 0.7499], ["Mg", "8f", 0.2511, 0.2436, 0.9156], ["Ga", "2b", 0.5, 0, 0.0032], ["Bi", "2b", 0.5, 0, 0.5011]]}}, "values": {"formation_energy_eV_per_atom": -0.015, "energy_above_hull_meV_per_atom": 67, "cohesive_energy_eV_per_atom": 1.83, "band_gap_eV": 0.0, "states_at_fermi_level_per_eV_per_atom": 0.34, "unenhanced_sommerfeld_coefficient_mJ_per_K2_per_mol_of_atoms": 0.8, "density_g_per_cm3": 2.84, "volume_Å3_per_atom": 22.63, "magnetic_order": "none", "formation_energy_with_spin_orbit_eV_per_atom": -0.009, "band_gap_with_spin_orbit_eV": 0.0, "states_at_fermi_level_with_spin_orbit_per_eV_per_atom": 0.34, "dimensions_of_bonding": 3, "is_polar": true, "nearest_neighbours_Å": {"Mg–Ga": 3.1, "Mg–Mg": 3.12, "Mg–Bi": 3.15}, "neighbours": {"Mg1, Mg2 and Mg5": "12 Mg at 3.12 to 3.23 Å [anticuboctahedron]", "Mg3": "11 Mg at 3.12 to 3.22 Å and 1 Bi at 3.20 Å [anticuboctahedron]", "Mg4": "1 Ga at 3.10 Å and 11 Mg at 3.14 to 3.22 Å [anticuboctahedron]", "Mg6": "2 Ga at 3.14 and 3.21 Å, 8 Mg (4 at 3.14, 3 at 3.20 and 1 at 3.23 Å) and 2 Bi at 3.15 and 3.20 Å [anticuboctahedron]", "Mg7": "10 Mg at 3.14 to 3.29 Å, 1 Ga at 3.14 Å and 1 Bi at 3.18 Å [anticuboctahedron]", "Ga": "10 Mg (2 at 3.10, 6 at 3.14 and 2 at 3.21 Å) and 2 Bi at 3.22 Å [anticuboctahedron]", "Bi": "10 Mg (2 at 3.15, 4 at 3.18 and 4 at 3.20 Å) and 2 Ga at 3.22 Å [anticuboctahedron]"}, "lowest_mixture_of_other_formulas": [{"formula": "Mg", "share_of_atoms": 0.625}, {"formula": "Mg5Ga2", "space_group": "Ibam", "share_of_atoms": 0.219, "formation_energy_eV_per_atom": -0.142, "structure_is_from": "the Materials Project"}, {"formula": "Mg3Bi2", "space_group": "Ia-3", "share_of_atoms": 0.156, "formation_energy_eV_per_atom": -0.324, "structure_is_from": "the Materials Project"}], "energy_above_that_mixture_meV_per_atom": 67}, "notes_on_the_results": {"notes": ["Another structure of this formula, one from the Materials Project in space group P-6m2, lies 12 meV per atom below the crystal. That structure has a formation energy of −0.027 eV per atom and 22.4 Å³ per atom, and is listed with 16 atoms in its primitive cell. On its own mesh of k-points, that structure's gap is zero in r²SCAN.", "No moments survive from a start with parallel spins."]}, "run_times": {"relaxation_and_ground_state": ["The learned potential PET-MAD, first guess at the structure, which DFT may not use (16 atoms): 10 s on 4 vCPUs (AMD EPYC).", "r²SCAN single point, 2 runs (16 atoms): 16 s (32 k-points, spin-polarised) and 17 s (108 k-points, light settings) on 4 vCPUs (AMD EPYC).", "r²SCAN single point (16 atoms, 108 k-points, spin-polarised, light settings): 15 s on 16 vCPUs (AMD EPYC).", "r²SCAN relaxation, 3 runs (16 atoms): from 17 s (108 k-points, 4 steps) to 38 s (576 k-points, 4 steps) on 16 vCPUs (Intel Xeon), summing to 87 s.", "r²SCAN single point with band energies (16 atoms, 120 k-points, bands at 126 k-points): 24 s on 16 vCPUs (Intel Xeon).", "r²SCAN single point with density of states (16 atoms, 75 k-points, 600-point k-mesh for the density of states): 17 s on 16 vCPUs (AMD EPYC).", "r²SCAN+SOC single point with density of states (16 atoms, 75 k-points, 600-point k-mesh for the density of states): 55 s on 16 vCPUs (AMD EPYC).", "Together these used 56 vCPU-minutes."]}}